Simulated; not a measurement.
{"series": "Binding of C₂H₃N₃, to give In(III) with n × 1,2,4-triazole, at a net charge of +3", "what_changes": "the number of ligands, n", "about": "These values are gathered from the members' own records, and the series may have further members that aren't given here. A pair of members is compared in the methods that have both. The methods disagree on it if two put it in opposite orders, each by more than any stated margin, and it's otherwise too close to tell if one is within that margin. Signs are counted likewise. A percentage is null where the mean size is within the margin. Agreement between methods doesn't show that they're right.", "quantities": [{"quantity": "log₁₀ K of binding, with 12 outer waters", "methods_and_checks": ["Single points in def2-TZVPD and SMD water, with any CCSD(T) in a local approximation (DLPNO) and near its basis limit, on B3LYP-D4's structures and vibrations of the lowest forms that a learned potential proposed, at 25 °C. Any CCSD(T) has ωB97M-V's outer waters. All methods share their arrangements, which scatter by about 6 kJ/mol a solute, so small differences between members may be chance. Against 553 binding constants that were measured, or follow from measured constants, ωB97M-V's values with 12 outer waters were 2.5 powers of ten off on average (50% of their mean size), with a mean error of +1.8. The other methods' average misses were: PBE0-D3(BJ) 3.3, r²SCAN-D4 2.9, CCSD(T) 2.5 (on 131). Between like-charged cases that differ only in the ion or the ligand, the 2741 changes were off by 67% of their measured mean size, and 92% of the 1754 of a power of ten or more had the right sign. Within one oxidation state, the 2708 changes were off by 67% of their measured mean size, and 92% of the 1736 of a power of ten or more had the right sign. The check of ωB97M-V, whose marks were 2 powers of ten, 50% and 85%, was missed."], "members": [{"member": "n = 1", "note": "[In(H₂O)₆]³⁺ + C₂H₃N₃ ⇌ [In(C₂H₃N₃)(H₂O)₅]³⁺ + H₂O. Its record lists a doubt.", "ωB97M-V": 2.1, "PBE0-D3(BJ)": 2.2, "r²SCAN-D4": 1.7, "CCSD(T)": 2.3}, {"member": "n = 2", "note": "[In(C₂H₃N₃)(H₂O)₅]³⁺ + C₂H₃N₃ ⇌ [In(C₂H₃N₃)₂(H₂O)₄]³⁺ + H₂O. Its record lists a doubt.", "ωB97M-V": 1.2, "PBE0-D3(BJ)": 0.9, "r²SCAN-D4": 0.8}], "agreement": {"margin": 0.5, "all methods": {"on_each_member's_sign": {"agree": 2, "disagree": 0}, "on_each_pair's_order": {"agree": 1, "disagree": 0}}, "PBE0-D3(BJ) against ωB97M-V": {"on_each_member's_sign": {"agree": 2, "disagree": 0}, "on_each_pair's_order": {"agree": 1, "disagree": 0}, "mean_difference": -0.1, "mean_absolute_difference_as_percent_of_the_mean_size": 12.1, "mean_absolute_difference_in_changes_between_members_as_percent_of_their_mean_size": 44.4}, "r²SCAN-D4 against ωB97M-V": {"on_each_member's_sign": {"agree": 2, "disagree": 0}, "on_each_pair's_order": {"agree": 1, "disagree": 0}, "mean_difference": -0.4, "mean_absolute_difference_as_percent_of_the_mean_size": 24.2, "mean_absolute_difference_in_changes_between_members_as_percent_of_their_mean_size": 0.0}}}, {"quantity": "log₁₀ K of binding, with no outer waters", "methods_and_checks": ["Single points in def2-TZVPD and SMD water, with any CCSD(T) in a local approximation (DLPNO) and near its basis limit, on B3LYP-D4's structures and vibrations of the lowest forms that a learned potential proposed, at 25 °C. Each species' form was chosen by ωB97M-V, allowing for outer waters, and so needn't be its lowest without them, or in another method. Against 553 binding constants that were measured, or follow from measured constants, ωB97M-V's values with no outer waters were 9.3 powers of ten off on average (185% of their mean size), with a mean error of +9.3. The other methods' average misses were: PBE0-D3(BJ) 10.0, r²SCAN-D4 10.1, LC-ωPBE-D3(BJ) 10.4, CCSD(T) 9.1 (on 188). Between like-charged cases that differ only in the ion or the ligand, the 2741 changes were off by 121% of their measured mean size, and 93% of the 1754 of a power of ten or more had the right sign. Within one oxidation state, the 2708 changes were off by 120% of their measured mean size, and 93% of the 1736 of a power of ten or more had the right sign. The check of ωB97M-V, whose marks were 2 powers of ten, 50% and 85%, was missed."], "members": [{"member": "n = 1", "note": "[In(H₂O)₆]³⁺ + C₂H₃N₃ ⇌ [In(C₂H₃N₃)(H₂O)₅]³⁺ + H₂O. Its record lists a doubt.", "ωB97M-V": 1.5, "PBE0-D3(BJ)": 2.1, "r²SCAN-D4": 1.3, "LC-ωPBE-D3(BJ)": 2.5, "CCSD(T)": 1.7}, {"member": "n = 2", "note": "[In(C₂H₃N₃)(H₂O)₅]³⁺ + C₂H₃N₃ ⇌ [In(C₂H₃N₃)₂(H₂O)₄]³⁺ + H₂O. Its record lists a doubt.", "ωB97M-V": 1.1, "PBE0-D3(BJ)": 1.7, "r²SCAN-D4": 0.9, "LC-ωPBE-D3(BJ)": 2.1}], "agreement": {"margin": 0.5, "all methods": {"on_each_member's_sign": {"agree": 2, "disagree": 0}, "on_each_pair's_order": {"agree": 0, "disagree": 0, "too_close_to_tell": 1}}, "PBE0-D3(BJ) against ωB97M-V": {"on_each_member's_sign": {"agree": 2, "disagree": 0}, "on_each_pair's_order": {"agree": 0, "disagree": 0, "too_close_to_tell": 1}, "mean_difference": 0.6, "mean_absolute_difference_as_percent_of_the_mean_size": 46.2, "mean_absolute_difference_in_changes_between_members_as_percent_of_their_mean_size": null}, "r²SCAN-D4 against ωB97M-V": {"on_each_member's_sign": {"agree": 2, "disagree": 0}, "on_each_pair's_order": {"agree": 0, "disagree": 0, "too_close_to_tell": 1}, "mean_difference": -0.2, "mean_absolute_difference_as_percent_of_the_mean_size": 15.4, "mean_absolute_difference_in_changes_between_members_as_percent_of_their_mean_size": null}, "LC-ωPBE-D3(BJ) against ωB97M-V": {"on_each_member's_sign": {"agree": 2, "disagree": 0}, "on_each_pair's_order": {"agree": 0, "disagree": 0, "too_close_to_tell": 1}, "mean_difference": 1.0, "mean_absolute_difference_as_percent_of_the_mean_size": 76.9, "mean_absolute_difference_in_changes_between_members_as_percent_of_their_mean_size": null}}}, {"quantity": "the product's shortest bond from the centre to that ligand, in Å", "methods_and_checks": ["B3LYP-D4 in C-PCM water, with no outer waters. Each species' form was chosen by ωB97M-V, allowing for outer waters, and so needn't be its lowest without them, or in another method."], "members": [{"member": "n = 1", "note": "In [In(C₂H₃N₃)(H₂O)₅]³⁺.", "B3LYP-D4": 2.194}, {"member": "n = 2", "note": "In [In(C₂H₃N₃)₂(H₂O)₄]³⁺.", "B3LYP-D4": 2.198}]}]}